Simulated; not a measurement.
{"formula": "Y3AuO6", "space_group": "P-1", "property": "Seebeck coefficient against doping and temperature", "of": {"carriers": "holes"}, "method": {"name": "Boltzmann equation at a constant relaxation time, on r²SCAN's bands with spin–orbit coupling", "program": "The DFT code and BoltzTraP2 26.3.1", "known_error": "In our only tests with gaps over 1 eV in r²SCAN, on three oxides and TiCoSb, whose gaps reach 2.2 eV, it fell short of all 14 measured coefficients, typically by a third."}, "notes": ["BoltzTraP2 interpolated the bands from 389 k-points that symmetry leaves distinct, and misses further points near the edges by about 1 meV.", "Each mass is that of one parabolic band with as many holes and the same conductivity or Seebeck coefficient.", "The values without an axis are for grains of all orientations side by side. In so low a symmetry the axes are the conductivity's principal ones, which are found anew at each doping and temperature.", "While one sign of carrier conducts, the coefficient depends on how the relaxation time changes with energy, and not on its length. The second set of values has scattering in proportion to the density of states, which in doped crystals missed measurements by more, nearly always falling short, and sometimes had the wrong sign.", "Doping only moves the Fermi level in the static crystal's bands, which is crude at 10²¹ per cm³. Phonon drag and polarons are left out, and whether the crystal can be so doped or so heated isn't calculated.", "The remaining notes are on the crystal's structure and ground state.", "In our tests on compounds of Rh, Ir, Pd, Pt or Au with oxygen or a halogen, the gap in r²SCAN was typically 30 to 50% narrower than HSE06's, which may itself be too wide."], "caution": "Some of these results are doubtful; see the notes after them.", "structure": {"cell": {"a": 3.579, "b": 5.53, "c": 7.017, "alpha": 90.02, "beta": 102.73, "gamma": 91.22}, "sites": [["Y", "1a", 0, 0, 0], ["Y", "2i", 0.3888, 0.4694, 0.7357], ["Au", "1b", 0, 0, 0.5], ["O", "2i", 0.1274, 0.7985, 0.2879], ["O", "2i", 0.1641, 0.3135, 0.3931], ["O", "2i", 0.478, 0.7439, 0.9716]], "relaxed_in": "r²SCAN", "starting_structure": "a guess, made by putting other elements into another crystal's structure, and relaxing or resizing it with learned potentials"}, "values": {"net_doping_per_cm3": [1e+18, 1e+19, 1e+20, 1e+21], "seebeck_coefficient_microvolt_per_K": {"300 K": [630, 433, 249, 112], "600 K": [744, 545, 349, 164], "900 K": [788, 590, 392, 198]}, "seebeck_coefficient_with_scattering_by_density_of_states_microvolt_per_K": {"300 K": [530, 333, 148, 40], "600 K": [650, 452, 258, 91], "900 K": [716, 517, 320, 135]}, "seebeck_coefficient_by_axis_microvolt_per_K": {"best conducting": {"300 K": [635, 439, 255, 119], "600 K": [752, 554, 358, 173], "900 K": [795, 597, 399, 204]}, "second": {"300 K": [640, 444, 260, 118], "600 K": [748, 550, 353, 163], "900 K": [786, 588, 390, 193]}, "third": {"300 K": [594, 396, 208, 57], "600 K": [696, 498, 302, 124], "900 K": [762, 564, 367, 182]}}, "conductivity_over_relaxation_time_1e18_per_ohm_m_s": {"300 K": [0.011, 0.11, 1.1, 8.8], "600 K": [0.0081, 0.08, 0.79, 6.8], "900 K": [0.0058, 0.058, 0.58, 5.2]}, "conductivity_over_relaxation_time_by_axis_1e18_per_ohm_m_s": {"best conducting": {"300 K": [0.016, 0.16, 1.5, 13], "600 K": [0.012, 0.12, 1.2, 11], "900 K": [0.009, 0.09, 0.89, 8.1]}, "second": {"300 K": [0.012, 0.12, 1.2, 10], "600 K": [0.0092, 0.092, 0.91, 8.0], "900 K": [0.0067, 0.067, 0.66, 5.9]}, "third": {"300 K": [0.0063, 0.062, 0.56, 2.9], "600 K": [0.003, 0.03, 0.29, 2.0], "900 K": [0.0018, 0.018, 0.18, 1.4]}}, "fermi_level_below_the_valence_band_top_eV": {"300 K": [-0.12, -0.06, 0.01, 0.1], "600 K": [-0.32, -0.2, -0.07, 0.06], "900 K": [-0.54, -0.36, -0.18, 0.01]}, "conductivity_mass_in_electron_masses": {"300 K": [2.5, 2.5, 2.6, 3.2], "600 K": [3.5, 3.5, 3.6, 4.1], "900 K": [4.8, 4.8, 4.9, 5.5]}, "seebeck_mass_in_electron_masses": {"300 K": [2.9, 2.9, 3.1, 4.1], "600 K": [3.5, 3.5, 3.5, 3.5], "900 K": [3.3, 3.3, 3.3, 3.1]}, "highest_power_factor_over_relaxation_time_1e10_W_per_m_K2_s": {"300 K": 11, "600 K": 19, "900 K": 20}, "doping_at_that_power_factor_per_cm3": {"300 K": 8e+20, "600 K": 9e+20, "900 K": 1e+21}, "seebeck_coefficient_at_that_power_factor_microvolt_per_K": {"300 K": 124, "600 K": 176, "900 K": 198}, "gap_of_these_bands_eV": 2.32}, "ground_state": {"method": "r²SCAN", "program": "dft", "energy_above_hull_meV_per_atom": 0, "magnetic_order": "none"}, "notes_on_the_results": {"notes": ["The bands have a gap of 2.32 eV, against a gap of 2.33 eV without spin–orbit coupling.", "Within 0.3 eV of their top, the valence bands have maxima at the zone-boundary point k = (−0.5, 0.5, 0.5) (one valley) and at the zone-boundary point k = (0, 0.5, −0.5) (one valley, 0.07 eV lower). Here k is in the reciprocal axes of the conventional cell. Valleys with a barrier of under 15 meV between them count as one.", "The highest power factor is sought among the dopings of 10¹⁷ to 10²¹ per cm³ that give the coefficient the carriers' own sign, and leave the Fermi level within 0.5 eV of the gap. At 900 K it is still rising at one of those limits."]}, "run_times": {"this_property": ["r²SCAN+SOC single point with band energies, 2 runs (10 atoms, 72 k-points): 23 s (bands at 166 k-points) and 29 s (bands at 263 k-points) on 16 vCPUs (AMD EPYC).", "BoltzTraP2, band interpolation and Boltzmann transport (10 atoms, 8 bands, 389 irreducible k-points): 5 s on 4 vCPUs (Intel Xeon).", "BoltzTraP2, band interpolation and search for valleys (10 atoms, 8 bands, 389 irreducible k-points): 2 s on 4 vCPUs (Intel Xeon).", "Together these used 14 vCPU-minutes."]}}